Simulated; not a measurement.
{"formula": "Sr3Cu2RhO9", "space_group": "P-3m1", "property": "orbital make-up of the electronic states", "method": {"name": "r²SCAN, with Löwdin's projections of the states", "program": "our DFT code", "known_error": "In our tests on 61 crystals, our DFT code and VASP agreed within 0.05 eV on a centre and 1 point on a share nine times in ten, but another choice of orbitals often changes a share by 10 to 60% of itself, and typically moves a centre by 0.1 eV, or by 0.3 for an early metal's d and 0.7 for a metal's p."}, "notes": ["Our DFT code projects the states on free atoms' orbitals, made orthogonal by Löwdin's method, and our own script averages over energy, so counts and shares are approximate.", "A shell's centre is the mean energy of the middle 80% of its filled states, over all its element's atoms, and its marks are the means around their 10% and 90% points. Its count includes its share of the bonds, so a formally empty shell has one too.", "What a shell has below the lowest energy that is counted, as in the 2s bands of N, O and F, is left out, so its count can be short.", "Energies are from the valence-band top, and states are counted down to −12 eV. A shell may have gaps between its marks, so its centre is a mean and needn't be a level. Weight in a distant band can pull a mark far out, and the centre too.", "The shares of the highest filled and the lowest empty state are means over any states that are degenerate with them. Those within 0.3 eV can differ, since a flatter band nearby can outweigh that state.", "The rest of the states lies in shells that aren't named, such as most elements' outer s, or in no orbital, as between the atoms. Most metals' empty p shells aren't projected on, so their neighbours' counts and shares take in part of that weight.", "The empty d shell of Sr is projected on for the shares, and not for the counts.", "The d shell of Sr is wide enough to take in part of the neighbours' states, so its weight in the filled states can be too high.", "The remaining notes are on the crystal's structure and ground state.", "r²SCAN can choose the wrong magnetic order, or give one to a crystal that really has none."], "caution": "The crystal's structure or ground state is in some doubt; see the notes after the results.", "structure": {"cell": {"a": 5.476, "c": 6.751}, "sites": [["Sr", "1a", 0, 0, 0], ["Sr", "2d", "1/3", "2/3", 0.3238], ["Cu", "2d", "1/3", "2/3", 0.8426], ["Rh", "1b", 0, 0, 0.5], ["O", "3e", 0.5, 0, 0], ["O", "6i", 0.1655, 0.8345, 0.6636]], "relaxed_in": "r²SCAN", "starting_structure": "a calculated one from the Alexandria database"}, "values": {"filled_shells": {"Cu 3d": {"electrons_per_atom": 8.9, "centre_eV": -3.39, "lower_mark_eV": -5.3, "upper_mark_eV": -1.0}, "Rh 4d": {"electrons_per_atom": 6.5, "centre_eV": -4.98, "lower_mark_eV": -6.7, "upper_mark_eV": -0.9}, "O 2p": {"electrons_per_atom": 5.0, "centre_eV": -2.35, "lower_mark_eV": -5.6, "upper_mark_eV": -0.5}}, "shares_within_0.3_eV_of_the_valence_band_top_percent": {"O 2p": 86, "Cu 3d": 7, "Rh 4d": 4, "Sr 4d": 1, "the rest": 2}, "shares_within_0.3_eV_of_the_conduction_band_bottom_percent": {"O 2p": 44, "Rh 4d": 30, "Cu 3d": 18, "Sr 4d": 3, "the rest": 5}, "shares_of_the_highest_filled_state_percent": {"O 2p": 99, "the rest": 1}, "shares_of_the_lowest_empty_state_percent": {"Cu 3d": 46, "O 2p": 37, "Rh 4d": 8, "the rest": 9}}, "ground_state": {"method": "r²SCAN", "program": "our DFT code", "energy_above_hull_meV_per_atom": 48, "magnetic_order": "antiferromagnetic"}, "notes_on_the_results": {"notes": ["The remaining notes are on the crystal's structure and ground state.", "Without a U, the gap in r²SCAN of a compound with moments on an open d shell can be several times too narrow.", "The ground state leaves out spin–orbit coupling, which is strong on Rh, and can change or remove the moments, and with them the order and any gap."]}, "run_times": {"this_property": ["Our DFT code, r²SCAN single point with density of states, 2 runs (30 atoms, 108 k-points, 576-point k-mesh for the density of states, spin-polarised): 46 s to 1.9 min each on 16 vCPUs.", "Of these, the runs added for the analysis of the shells (methods run: r²SCAN) used 12 vCPU-minutes.", "Of these, the runs added for the analysis of the band edges (methods run: r²SCAN) used 30 vCPU-minutes.", "A calculation may also rest on runs that weren't added for it."]}}